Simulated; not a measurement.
{"formula": "Mo2Co3Si", "space_group": "P6_3/mmc", "property": "electric field gradients and quadrupole couplings", "method": {"name": "r²SCAN", "program": "dft", "known_error": "In our tests on 74 crystals, none a known magnet or with a U, 83 quadrupole couplings lay typically 10% from the measured ones, but small ones can be far off, and in four salts with nearly degenerate d orbitals Fe's Mössbauer splittings were mostly 1.6 to 3 times too large."}, "notes": ["The gradients are for atoms at rest. Vzz is the tensor's principal value of largest size. A coupling is the size of eQVzz/h, for the isotope's tabulated quadrupole moment Q (Stone, IAEA, INDC(NDS)-0833, 2021).", "The remaining notes are on the crystal's structure and ground state.", "r²SCAN puts the magnetic metals Cr, Fe and Co too low in energy beside many of their compounds, so one that has been made can seem unstable, most of all where that element is among its competing phases."], "caution": "Some of these results are doubtful; see the notes after them.", "values": {"sites": {"Mo": {"Vzz_1e21_V_per_m2": -6.22, "asymmetry": 0.03, "isotope": "95Mo", "quadrupole_coupling_size_MHz": 3.31, "highest_NQR_line_MHz": 0.993}, "Co": {"Vzz_1e21_V_per_m2": -3.88, "asymmetry": 0.11, "Vzz_axis": "along c", "isotope": "59Co", "quadrupole_coupling_size_MHz": 39.4, "highest_NQR_line_MHz": 8.43}, "Si": {"Vzz_1e21_V_per_m2": -2.62, "asymmetry": 0.16}}}, "structure": {"cell": {"a": 4.729, "c": 7.378}, "sites": [["Mo", "4f", "1/3", "2/3", 0.0656], ["Co", "6h", 0.829, 0.658, 0.25], ["Si", "2a", 0, 0, 0]], "relaxed_in": "r²SCAN", "starting_structure": "a calculated one from the Materials Project"}, "ground_state": {"method": "r²SCAN", "program": "dft", "energy_above_hull_meV_per_atom": 34, "magnetic_order": "ferrimagnetic", "kind_of_order_is_decided_in_this_method": false}, "notes_on_the_results": {"notes": ["By Löwdin's projections, Co's d orbitals hold 7.85 electrons, and dxy + dx²−y² − (dxz + dyz)/2 − dz² is −0.17, with z along the axis of Vzz. These counts move charge from anions to cations, so they compare only between sites with like neighbours, and to about 0.03 electron. A positive imbalance makes Vzz more positive, but uneven p orbitals, which aren't counted, often outweigh it.", "At Mo and Si, a coarser mesh of k-points may change the gradient by up to a quarter, or by 0.04 × 10²¹ V/m² where it is small.", "The gradients are those of the magnetic state, whose order, uneven filling of the orbitals or slight distortion can give a site a gradient or an asymmetry that the structure's symmetry forbids. Where it makes a site's atoms differ, the largest is given. Vzz runs from −3.88 to −2.72 at Co. An NQR line leaves out the hyperfine field of that order, which would split it.", "The remaining notes are on the crystal's structure and ground state.", "The magnetic order is undecided, since the lowest states are too close to rank with confidence. DFT often gives a metal weak moments that the real one lacks, so this one's may not be real.", "In its magnetic order, a distortion strains the crystal by up to 0.5%, which is averaged out in the structure that is given."]}, "run_times": {"this_property": ["r²SCAN single point with electric field gradients, 2 runs (12 atoms, spin-polarised): 1.9 min (648 k-points) and 4.0 min (1,280 k-points) on 16 vCPUs (AMD EPYC).", "r²SCAN single point (12 atoms, 847 k-points, spin-polarised): 2.3 min on 16 vCPUs (AMD EPYC).", "Together these used 2.2 vCPU-hours."]}}